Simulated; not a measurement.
{"formula": "K4US5", "space_group": "I4", "property": "electric field gradients and quadrupole couplings", "method": {"name": "r²SCAN+rVV10", "program": "dft", "known_error": "In our tests on 74 crystals, 83 quadrupole couplings of various elements lay typically 10% from the measured ones, and within 25% four times in five, though small ones can be far off."}, "notes": ["The gradients are for atoms at rest. Vzz is the tensor's principal value of largest size. A coupling is the size of eQVzz/h, for the isotope's tabulated quadrupole moment Q (Stone, IAEA, INDC(NDS)-0833, 2021). A site's number counts its element's sites in the structure's order. The gradients are calculated with harder PAW data than usual, which can change the gradients at elements other than U by about a tenth.", "Spin–orbit coupling is left out, which can move the gradients at and beside U. In our tests it moved some heavy elements' by next to nothing, and Bi's in Bi₂Se₃ by over half.", "The remaining notes are on the crystal's structure and ground state.", "The gap in r²SCAN+rVV10 is typically 20 to 30% too narrow, by our tests.", "With spin–orbit coupling a gap in r²SCAN+rVV10 is usually too narrow, so it needn't be nearer the real one than the gap without."], "caution": "Some of these results are doubtful; see the notes after them.", "structure": {"cell": {"a": 9.67, "c": 6.06}, "sites": [["K", "8c", 0.0913, 0.3046, 0], ["U", "2a", 0, 0, 0.4755], ["S", "2a", 0, 0, 0.051], ["S", "8c", 0.0832, 0.2455, 0.5011]], "relaxed_in": "r²SCAN+rVV10", "starting_structure": "a calculated one from the Alexandria database"}, "values": {"sites": {"K": {"Vzz_1e21_V_per_m2": 1.77, "asymmetry": 0.36, "isotope": "39K", "quadrupole_coupling_size_MHz": 2.58, "highest_NQR_line_MHz": 1.32}, "U": {"Vzz_1e21_V_per_m2": 50.5, "asymmetry": 0.0, "Vzz_axis": "along c (towards a neighbouring S)"}, "S1": {"Vzz_1e21_V_per_m2": 2.04, "asymmetry": 0.0, "isotope": "33S", "quadrupole_coupling_size_MHz": 3.42, "highest_NQR_line_MHz": 1.71}, "S2": {"Vzz_1e21_V_per_m2": -2.37, "asymmetry": 0.81, "isotope": "33S", "quadrupole_coupling_size_MHz": 3.97, "highest_NQR_line_MHz": 2.19}}}, "ground_state": {"method": "r²SCAN+rVV10", "program": "dft", "energy_above_hull_meV_per_atom": 62, "magnetic_order": "none"}, "notes_on_the_results": {"notes": ["Where the asymmetry is near 1, Vzz's sign and axis say little."]}, "run_times": {"this_property": ["r²SCAN+rVV10 single point with electric field gradients (10 atoms, 160 k-points, 800 eV cutoff): 2.4 min on 4 vCPUs (AMD EPYC)."]}}